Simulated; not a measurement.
{"formula": "Ti4CoC2", "space_group": "Cmcm", "property": "altermagnetism and spin splitting", "method": {"name": "r²SCAN", "program": "dft", "known_error": "Its classing of a given order agreed with a second analysis for all 137 antiferromagnets in our tests, so it is as sure as the calculated order and structure."}, "notes": ["The remaining notes are on the crystal's structure and ground state.", "r²SCAN puts the magnetic metals Cr, Fe and Co too low in energy beside many of their compounds, so one that has been made can seem unstable, most of all where that element is among its competing phases.", "r²SCAN can give a metal moments that are too large, or that the real one lacks, and can choose the wrong order."], "structure": {"cell": {"a": 3.055, "b": 10.223, "c": 11.004}, "sites": [["Ti", "4a", 0, 0, 0], ["Ti", "4c", 0, 0.4372, 0.25], ["Ti", "8f", 0, 0.269, 0.6088], ["Co", "4c", 0, 0.114, 0.25], ["C", "8f", 0, 0.3656, 0.0613]], "relaxed_in": "r²SCAN", "starting_structure": "a calculated one from the Alexandria database"}, "values": {"is_altermagnet": false, "largest_spin_moment_within_a_sphere_μB": 0.62}, "ground_state": {"method": "r²SCAN", "program": "dft", "energy_above_hull_meV_per_atom": 94, "magnetic_order": "antiferromagnetic"}, "notes_on_the_results": {"notes": ["In the calculated order, spins are parallel out to 3.05 Å, and opposed in all of the Co–Co pairs at 5.33 Å and in all at 5.98 Å. The real crystal's pattern can be another.", "It isn't an altermagnet, since a translation takes one spin's atoms to the other's, which makes the two spins' bands the same at every k-point. None of the orders that were searched is one."]}}